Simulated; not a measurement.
{"formula": "SrPd2Ga2", "space_group": "I4/mmm", "property": "relaxed structure and formation energy", "method": {"name": "r²SCAN", "program": "dft", "known_error": "On alloys and other crystals with few anions or none in our tests, it missed measured formation enthalpies by 0.05 eV per atom and volumes by 1.5% on average. Its competing phases and elements may have used any of our builds. Put on one zero, their energies agreed within 0.13 meV per atom in nine of ten, but about one magnetic run in fifty ended in another state."}, "notes": ["A learned potential took the relaxation's first steps, and DFT finished it. No distortion of lower symmetry was looked for, except any that an order of spins or orbitals brings, so the crystal may be unstable against one.", "The hull is built from a list of measured and predicted phases of these elements, in the same method. Most of those were relaxed by a learned potential and then loosely by DFT, which in a few left the potential's cell as it was.", "In our tests the cohesive energies of 22 transition metals missed by 0.4 eV per atom on average, and a compound carries its elements' errors in proportion.", "The states at the Fermi level are averaged over about 0.1 eV.", "The formation energy is relative to fcc Sr (ferromagnetic in r²SCAN, unlike the real metal; the moments lower that metal by about 8 meV per Sr atom), fcc Pd (ferromagnetic in r²SCAN, unlike the real metal; the moments lower that metal by about 10 meV per Pd atom) and α-Ga."], "structure": {"cell": {"a": 4.328, "c": 10.815}, "sites": [["Sr", "2a", 0, 0, 0], ["Pd", "4e", 0, 0, 0.372], ["Ga", "4d", 0, 0.5, 0.25]], "relaxed_in": "r²SCAN", "before_relaxation": {"source": "a calculated one from the Alexandria database", "space_group": "I4/mmm", "cell": {"a": 4.37, "c": 10.904}, "sites": [["Sr", "2a", 0, 0, 0], ["Pd", "4e", 0, 0, 0.3729], ["Ga", "4d", 0, 0.5, 0.25]]}}, "values": {"formation_energy_eV_per_atom": -0.684, "energy_above_hull_meV_per_atom": 86, "cohesive_energy_eV_per_atom": 3.82, "band_gap_eV": 0.0, "states_at_fermi_level_per_eV_per_atom": 0.47, "unenhanced_sommerfeld_coefficient_mJ_per_K2_per_mol_of_atoms": 1.1, "density_g_per_cm3": 7.21, "volume_Å3_per_atom": 20.26, "magnetic_order": "none", "dimensions_of_bonding": 3, "is_polar": false, "nearest_neighbours_Å": {"Pd–Ga": 2.53, "Sr–Pd": 3.36}, "neighbours": {"Sr": "8 Pd at 3.36 Å and 8 Ga at 3.46 Å", "Pd": "4 Ga at 2.53 Å, 1 Pd at 2.77 Å and 4 Sr at 3.36 Å", "Ga": "4 Pd at 2.53 Å, 4 Ga at 3.06 Å and 4 Sr at 3.46 Å"}, "lowest_mixture_of_other_formulas": [{"formula": "SrPd3Ga2", "space_group": "P6/mmm", "share_of_atoms": 0.8, "formation_energy_eV_per_atom": -0.812, "structure_is_from": "OQMD"}, {"formula": "SrGa2", "space_group": "P6/mmm", "share_of_atoms": 0.2, "formation_energy_eV_per_atom": -0.602, "structure_is_from": "the Materials Project"}], "energy_above_that_mixture_meV_per_atom": 86}, "notes_on_the_results": {"notes": ["Another structure of this formula, one from Alexandria in space group P4/nmm, lies 67 meV per atom below the crystal. That structure has a formation energy of −0.751 eV per atom and 19.9 Å³ per atom, and is listed with 10 atoms in its primitive cell. On its own mesh of k-points, that structure's gap is zero in r²SCAN.", "No lower state came from starting with parallel or opposed spins."]}, "run_times": {"relaxation_and_ground_state": ["The learned potential PET-MAD, first guess at the structure, which DFT may not use (5 atoms): 9 s on 4 vCPUs (Intel Xeon).", "r²SCAN single point, 12 runs: from 6 s (5 atoms, 400 k-points, light settings) to 20 s (10 atoms, 200 k-points, spin-polarised, light settings) on 4 vCPUs (Intel Xeon), summing to 2.4 min.", "r²SCAN relaxation (5 atoms, 400 k-points, 4 steps): 11 s on 4 vCPUs (Intel Xeon).", "r²SCAN single point with band energies (5 atoms, 512 k-points, bands at 199 k-points): 17 s on 4 vCPUs (Intel Xeon).", "Together these used 12 vCPU-minutes."]}}